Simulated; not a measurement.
{"formula": "Ba2LuNbO6", "space_group": "Fm-3m", "property": "lattice thermal conductivity", "of": {"temperature_K": 300}, "method": {"name": "harmonic phonons by finite displacements in r²SCAN", "program": "Our DFT code for the forces and phonopy 4.13 for the interpolation, with our own scripts for the force constants and sums", "known_error": "In our tests of r²SCAN, 11 of 136 crystals with a measured structure had an imaginary mode, and in 7 crystals whose lowest mode was at 20i to 73i cm⁻¹, VASP's lay within 9 cm⁻¹ of it."}, "notes": ["The remaining notes are on the crystal's structure and ground state.", "In a wide-gap oxide of Ti, V, Nb, Ta, Mo or W, the gap in r²SCAN is typically 0 to 15% below the measured edge of absorption, by our tests."], "caution": "Some of these results are doubtful; see the notes after them.", "structure": {"cell": {"a": 8.386}, "sites": [["Ba", "8c", 0.25, 0.25, 0.25], ["Lu", "4a", 0, 0, 0], ["Nb", "4b", 0.5, 0.5, 0.5], ["O", "24e", 0.2619, 0, 0]], "relaxed_in": "r²SCAN", "starting_structure": "a calculated one from the Materials Project"}, "values": {"conductivity_W_per_m_K": null}, "ground_state": {"method": "r²SCAN", "program": "our DFT code", "energy_above_hull_meV_per_atom": 0, "magnetic_order": "none"}, "notes_on_the_results": {"notes": ["No conductivity was calculated, since the Boltzmann equation needs every phonon to be real.", "There are imaginary modes at 1 of the 6 wavevectors that were calculated. The lowest calculated mode is 27i cm⁻¹ at Γ. It has 100% of its kinetic energy on O. O moves furthest. So the crystal would distort at 0 K, unless zero-point motion prevents it. Heat can make such a structure stable, which harmonic phonons can't show."]}, "run_times": {"this_property": ["Our DFT code, r²SCAN single point, 5 runs (10 atoms, 128 k-points): 11 to 24 s each on 4 vCPUs (AMD EPYC), summing to 1.7 min.", "Our DFT code, r²SCAN single point, 20 runs: from 12 s (20 atoms, 64 k-points) to 32 s (40 atoms, 32 k-points) on 16 vCPUs (AMD EPYC), summing to 7.5 min.", "Our DFT code, r²SCAN DFPT permittivity and Born charges with their ground state (10 atoms, 4×4×4 k-mesh, further k-points of its own for the field's response): 19 s on 4 vCPUs (Intel Xeon 6975P-C).", "phonopy, phonon spectrum and thermal properties from given force constants (10 atoms): 4 s on 4 vCPUs (Intel Xeon).", "phonopy, phonon density of states from given force constants (10 atoms): 3 s on 4 vCPUs (Intel Xeon).", "Together these used 2.2 vCPU-hours."]}}